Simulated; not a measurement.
{"formula": "LiSrAl3N4", "space_group": "P-1", "property": "the gap and the moments in a hybrid functional", "method": {"name": "a hybrid functional, starting from the crystal as relaxed in r²SCAN", "program": "dft", "settings": {"hybrid": "B3LYP"}, "run_in": "B3LYP", "as_run": ["The DFT code calculated the crystal as relaxed in r²SCAN, with no atom moved, in B3LYP, which has 20% exact exchange at every range, with parameters fitted to molecules."], "in_general": "Bands and any moments are made self-consistent in the hybrid from the ground state's magnetic order, with atoms held and without spin–orbit coupling. The less a crystal screens, the more exact exchange it needs. In our tests against 125 nonmagnetic solids' measured gaps, HSE06 was mostly nearer where PBE0 gave under 5 eV, which averaged 0.5 too wide. PBE0 was nearer above. Beyond 6.5 eV both fell short. The DFT code gives the levels and the moments, and our own scripts find the band edges among them."}, "notes": ["The DFT code calculated the crystal as relaxed in r²SCAN, with no atom moved, in B3LYP, which has 20% exact exchange at every range, with parameters fitted to molecules."], "structure": {"cell": {"a": 5.838, "b": 7.473, "c": 9.917, "alpha": 83.63, "beta": 76.83, "gamma": 79.59}, "sites": [["Li", "2i", 0.0313, 0.1738, 0.3881], ["Li", "2i", 0.2897, 0.3203, 0.8552], ["Sr", "2i", 0.4762, 0.1159, 0.1283], ["Sr", "2i", 0.4957, 0.366, 0.3727], ["Al", "2i", 0.031, 0.939, 0.1244], ["Al", "2i", 0.0524, 0.4543, 0.6232], ["Al", "2i", 0.0635, 0.7035, 0.8669], ["Al", "2i", 0.3216, 0.057, 0.6003], ["Al", "2i", 0.325, 0.5597, 0.1019], ["Al", "2i", 0.3318, 0.7915, 0.3525], ["N", "2i", 0.1144, 0.4171, 0.2202], ["N", "2i", 0.1263, 0.145, 0.9957], ["N", "2i", 0.1507, 0.6324, 0.4716], ["N", "2i", 0.1589, 0.9093, 0.7387], ["N", "2i", 0.3018, 0.7908, 0.1674], ["N", "2i", 0.331, 0.2952, 0.6438], ["N", "2i", 0.3373, 0.0228, 0.4117], ["N", "2i", 0.3488, 0.5686, 0.9075]], "relaxed_in": "r²SCAN", "starting_structure": "a calculated one from the Materials Project"}, "values": {"band_gap_by_B3LYP_in_eV": 4.67}, "notes_on_the_results": {"notes": ["Band gap (B3LYP): 4.67 eV, indirect, from a point near k = (0.13, 0.33, 0.5) to the zone-boundary point k = (0.5, 0.5, 0.5). The least direct gap is 4.87 eV, at a point near k = (0.22, 0.39, 0.54). r²SCAN's own gap is 3.45 eV, and its least direct gap is 3.65 eV. Here k is in the reciprocal axes of the conventional cell."]}, "run_times": {"this_calculation": ["B3LYP single point with band energies (36 atoms, 18 k-points, bands at 8 k-points): 35 s on 16 vCPUs (AMD EPYC)."]}}